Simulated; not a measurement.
{"formula": "Fe(SO4)F", "space_group": "P-1", "property": "magnetic ordering temperature, exchange couplings and magnons", "method": {"name": "r²SCAN+U (U = 2.5 eV on Fe) fit to collinear orders' energies, with a classical Monte Carlo", "program": "The DFT code and UppASD 6.0.2", "known_error": "On oxides and fluorides with a U it was mostly too low, and came within a quarter of the measured ordering temperature for 7 of 9 in our first test but only 1 of 11 in a second, where it gave 0.1 to 2 times the measured one, and it was far too high for a ferromagnetic iodide."}, "notes": ["The couplings are from the energies of collinear orders, with the relaxed crystal held. 27 runs were made, in cells of up to 28 atoms. The k-meshes have 30 to 72 points.", "The magnons are from linear spin-wave theory without anisotropy.", "The Curie–Weiss temperature is much rougher than an ordering temperature, and can have the wrong sign where couplings compete.", "A coupling's neighbours are the number of such pairs that an atom of its first site has, on average.", "With the same couplings, quantum spins S would have mean-field and Curie–Weiss temperatures (S + 1)/S times as large as these classical ones.", "With a U the couplings and magnons may still be too strong. Classical spins order too low, which can hide that in the temperature.", "An element's sites are numbered as they come in the structure.", "The remaining notes are on the crystal's structure and ground state.", "In our tests on oxides, the gap in r²SCAN with a U missed measured ones by 0.5 eV on average, and was about as often too wide as too narrow.", "r²SCAN+U can choose the wrong magnetic order, or give one to a crystal that really has none."], "structure": {"cell": {"a": 5.185, "b": 5.148, "c": 7.374, "alpha": 68.37, "beta": 68.73, "gamma": 84.44}, "sites": [["Fe", "1a", 0, 0, 0], ["Fe", "1g", 0, 0.5, 0.5], ["S", "2i", 0.3624, 0.0719, 0.262], ["O", "2i", 0.2429, 0.2086, 0.4162], ["O", "2i", 0.2249, 0.1639, 0.1059], ["O", "2i", 0.3409, 0.8458, 0.8421], ["O", "2i", 0.3305, 0.7651, 0.3705], ["F", "2i", 0.0597, 0.3465, 0.7634]], "relaxed_in": "r²SCAN+U (U = 2.5 eV on Fe)", "starting_structure": "a calculated one from the Materials Project"}, "values": {"neel_temperature_K": 104, "mean_field_temperature_K": 205, "curie_weiss_temperature_K": -230, "model_keeps_the_order": true, "magnon_bandwidth_meV": 22, "fastest_magnon_speed_km_per_s": 11, "slowest_magnon_speed_km_per_s": 3.6, "mean_spins_with_what_they_induce_μB": {"Fe1": 5.0, "Fe2": 5.0}, "chief_couplings": [{"pair": "Fe1–Fe2", "distance_Å": 3.64, "neighbours": 2, "spins": "opposed", "J_meV": -22.1}, {"pair": "Fe1–Fe2", "distance_Å": 5.22, "neighbours": 2, "spins": "parallel", "J_meV": -0.5}, {"pair": "Fe1–Fe2", "distance_Å": 5.37, "neighbours": 2, "spins": "parallel", "J_meV": -0.8}, {"pair": "Fe1–Fe2", "distance_Å": 6.14, "neighbours": 2, "spins": "opposed", "J_meV": -2.7}, {"pair": "Fe2–Fe2", "distance_Å": 5.15, "neighbours": 2, "spins": "opposed", "J_meV": -3.2}, {"pair": "Fe2–Fe2", "distance_Å": 7.27, "neighbours": 2, "spins": "parallel", "J_meV": -0.26}, {"pair": "Fe1–Fe1", "distance_Å": 5.19, "neighbours": 2, "spins": "opposed", "J_meV": -3.7}, {"pair": "Fe1–Fe1", "distance_Å": 7.27, "neighbours": 2, "spins": "parallel", "J_meV": -0.25}]}, "measured": ["Measured on FeSO4F (C2/c): Curie-Weiss temperature -194 K (fitted from 200 to 300 K, from the magnetic susceptibility, on a powder).", "Measured on FeSO4F (phase not stated): Néel temperature 100 K.", "Measured on FeSO4F (C2/c): Néel temperature 100 K (by magnetic susceptibility)."], "ground_state": {"method": "r²SCAN+U", "program": "dft", "energy_above_hull_meV_per_atom": 0, "magnetic_order": "antiferromagnetic"}, "notes_on_the_results": {"notes": ["They are fitted to E = −Σ J e·e over pairs of unit vectors, so a positive J favours parallel spins. There are 16 couplings, out to 7.4 Å, which take in those of longer bonds. Of the couplings, 8 are too small to tell from none, and taken as none. The fit has no separate term for 2 bonds within that reach, the shortest at 7.17 Å, so their couplings are either missing or taken in by others. The fit misses the energies by 0.04 meV per spin, where those energies span 56 meV per spin.", "All of one atom's couplings add up to: Fe1 +53.6, Fe2 +52.6 meV. In such a sum each counts as positive where it favours this order. In the model, parallel spins lie 56 meV per spin above this order, with the structure held.", "In the model this order is stable against every small turn, so no spiral, canting or other order lies lower."]}, "run_times": {"this_property": ["r²SCAN+U single point, 27 runs (spin-polarised): from 7 s (14 atoms, 72 k-points) to 20 s (28 atoms, 36 k-points) on 16 vCPUs, summing to 5.8 min.", "UppASD, classical Heisenberg Monte Carlo temperature scan with the model's ground state and spin waves (4 spins and 24 couplings per cell, supercells of some thousands of spins): 25 s on 16 vCPUs (AMD EPYC).", "Together these used 1.7 vCPU-hours."]}}